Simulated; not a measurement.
{"formula": "CoIn2O4", "space_group": "Fd-3m", "property": "magnetic ground state among collinear orders", "method": {"name": "r²SCAN+U (U = 2.3 eV on Co)", "program": "dft", "known_error": "On oxides and halides with a U in our tests, it told rightly whether a magnet has a net moment or is an antiferromagnet in 158 of 184, missed measured ordered moments by 0.3 μB on average, and gave an order to 10 of 11 that really have none. Its competing phases and elements may have used any of our builds. Put on one zero, their energies agreed within 0.13 meV per atom in nine of ten, but about one magnetic run in fifty ended in another state."}, "notes": ["The moments are spins alone, and a site's is that within a sphere whose radius is about 0.4 of its atom's shortest bond.", "In our tests on oxides, the gap in r²SCAN with a U missed measured ones by 0.5 eV on average, and was about as often too wide as too narrow."], "caution": "Some of these results are doubtful; see the notes after them.", "values": {"magnetic_order": "antiferromagnetic", "kind_of_order_is_decided_in_this_method": true, "net_moment_μB_per_formula_unit": 0.0, "site_moments_μB": {"Co": [2.57, -2.57], "O": [0.03, -0.03]}, "list_of_orders": [{"order": "the ground state's order (spins opposed in 3/4 of the Co–Co pairs at 3.88 Å)", "energy_meV_per_magnetic_atom": -5.5}, {"order": "spins opposed in half of the Co–Co pairs at 3.88 Å", "energy_meV_per_magnetic_atom": -5.2}, {"order": "spins opposed in all of the Co–Co pairs at 3.88 Å", "energy_meV_per_magnetic_atom": -4.1}, {"order": "spins opposed in 1/4 of the Co–Co pairs at 3.88 Å", "energy_meV_per_magnetic_atom": -3.4}, {"order": "parallel spins", "energy_meV_per_magnetic_atom": 0}]}, "structure": {"origin_choice": 2, "cell": {"a": 8.949}, "sites": [["Co", "8a", 0.125, 0.125, 0.125], ["In", "16d", 0.5, 0.5, 0.5], ["O", "32e", 0.2566, 0.2566, 0.2566]], "relaxed_in": "r²SCAN+U (U = 2.3 eV on Co)", "starting_structure": "a calculated one from the Open Quantum Materials Database"}, "ground_state": {"method": "r²SCAN+U", "program": "dft", "energy_above_hull_meV_per_atom": 30}, "notes_on_the_results": {"notes": ["By their coarse meshes of k-points, the list's energies can be several meV off.", "Spins are opposed in 3/4 of the Co–Co pairs at 3.88 Å. The spins form (111) layers 1.3 to 3.9 Å apart, two up and two down.", "This is the lowest state found from six collinear starts. The list's distances and energies, per Co, are from rougher runs with fewer k-points, on the structure relaxed from parallel spins. With the full k-points, and relaxed only where that promised a gain, this state lies 5.4 meV per Co below parallel spins. Relaxing this order promised next to no gain, so its structure is the one to which the parallel start relaxed. The list leaves out the state without moments, which lies at +4194.", "The electrons with a U may settle in several states, and this is the lowest that a search found in this cell."]}}